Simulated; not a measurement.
{"formula": "Sc2CrZrS6", "space_group": "R3", "property": "plasma frequency and Fermi velocity", "method": {"name": "r²SCAN", "program": "The DFT code and BoltzTraP2 26.3.1", "known_error": "In our tests on 28 metals, its plasma frequencies missed the measured ones by 13% in the median and were mostly too high, most of all in the magnets Fe and FeSn, at 1.7 and 2.6 times the measured."}, "notes": ["BoltzTraP2 interpolated the bands from 568 irreducible k-points. The sums over the Fermi surface are at 300 K, without spin–orbit coupling. The plasma frequency is Drude's, unscreened. All electrons are taken to have one mean free path λ, which isn't calculated. Correlations that make electrons heavier are left out.", "These are the figures of the magnetic order that is given, and can change much with that order.", "The remaining notes are on the crystal's structure and ground state.", "Without a U, r²SCAN can turn an insulating sulfide or selenide with moments into a metal, as r²SCAN did GaV₄S₈ in our tests, though most such metals had no gap in HSE06 either.", "r²SCAN can give a metal moments that are too large, or that the real one lacks, and can choose the wrong order."], "caution": "Some of these results are doubtful; see the notes after them.", "structure": {"cell": {"a": 6.364, "c": 17.548}, "sites": [["Sc", "3a", 0, 0, 0], ["Sc", "3a", 0, 0, 0.5002], ["Cr", "3a", 0, 0, 0.1893], ["Zr", "3a", 0, 0, 0.6899], ["S", "9b", 0.0232, 0.3466, 0.262], ["S", "9b", 0.0304, 0.6748, 0.7651]], "relaxed_in": "r²SCAN", "starting_structure": "a calculated one from the Alexandria database"}, "values": {"plasma_frequency_eV": 1.36, "rms_fermi_velocity_1e5_m_per_s": 2.2, "resistivity_times_mean_free_path_1e-16_ohm_m2": 62.0, "lowest_plasma_frequency_eV": 1.22, "highest_plasma_frequency_eV": 1.59, "resistivity_times_mean_free_path_along_best_axis_1e-16_ohm_m2": 46.2, "resistivity_times_mean_free_path_along_worst_axis_1e-16_ohm_m2": 74.7, "spin_polarisation_of_current_percent": 100}, "ground_state": {"method": "r²SCAN", "program": "dft", "energy_above_hull_meV_per_atom": 67, "magnetic_order": "ferromagnetic"}, "notes_on_the_results": {"notes": ["The plasma frequency is 1.22 eV in the ab plane and 1.59 along c, with a root mean square of 1.36.", "The resistivity times λ is 74.7 × 10⁻¹⁶ Ω m² in the ab plane and 46.2 along c, with a harmonic mean of 62.0.", "The mean plasma frequency is 1.36 eV for the majority spin and 0.00 eV for the minority spin, which add in squares. In these sums the two spins have 0.30 and 0.00 states per eV and atom. With one relaxation time, the current's spin polarisation is 100%, in favour of the majority spin.", "In this method it has few carriers, whose number rests on a slight overlap of the bands, so these figures are only rough.", "The remaining notes are on the crystal's structure and ground state.", "The Cr ions lie on a symmetry axis and, by a rough count from the net moment, may have their d level partly filled. Uniform strains that split it led to no clearly lower state, but no run started from a Jahn–Teller distortion that alternates from ion to ion. So r²SCAN could have missed a gap that needs such a distortion, or an order of the orbitals or charges."]}, "run_times": {"this_property": ["r²SCAN single point with band energies, 5 runs (10 atoms, 448 k-points, spin-polarised): from 43 s (bands at 74 k-points) to 56 s (bands at 320 k-points) on 16 vCPUs, summing to 4.0 min.", "BoltzTraP2, band interpolation and Boltzmann transport, 3 runs (10 atoms, 5 bands): from 2 s (74 irreducible k-points) to 3 s (568 irreducible k-points) on 4 vCPUs (Intel Xeon), summing to 7 s.", "Together these used 65 vCPU-minutes."]}}